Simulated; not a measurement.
{"formula": "CaMg2Cu3", "space_group": "P6_3/mmc", "property": "Bader charges", "method": {"name": "r²SCAN, with Bader's analysis of the density", "program": "our DFT code", "known_error": "In our tests on over 100 crystals, our DFT code's and VASP's mean charges of an element differed by 0.01 e in the median, and by about 0.3 e at most, in perchlorates, where our DFT code's match a calculation with all the electrons."}, "notes": ["A Bader charge is not an oxidation state: in a salt it's usually smaller, and in an alloy it also counts how the atoms share the space.", "Our own script averages the atoms' charges, and gives any maximum of the density on a bond between two like atoms of a non-metal or metalloid to those atoms.", "Electrons between the atoms, as in an electride, count as an atom's unless the density has a maximum there."], "values": {"mean_charges_e": {"Ca": 1.33, "Mg": 1.45, "Cu": -1.41}, "mean_basin_volumes_Å3": {"Ca": 13.8, "Mg": 7.4, "Cu": 26.4}}, "structure": {"cell": {"a": 4.525, "c": 12.158}, "sites": [["Ca", "2b", 0, 0, 0.25], ["Mg", "4f", "1/3", "2/3", 0.0719], ["Cu", "2a", 0, 0, 0], ["Cu", "4f", "1/3", "2/3", 0.642]], "relaxed_in": "r²SCAN", "starting_structure": "a calculated one from the Alexandria database"}, "ground_state": {"method": "r²SCAN", "program": "our DFT code", "energy_above_hull_meV_per_atom": 101, "magnetic_order": "none"}, "run_times": {"this_property": ["Our DFT code, r²SCAN single point with Bader charges (12 atoms, 484 k-points): 93 s on 4 vCPUs (Intel Xeon)."]}}